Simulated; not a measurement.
{"formula": "CrHfTaO6", "space_group": "P4_2nm", "property": "lattice thermal conductivity", "of": {"temperature_K": 600}, "method": {"name": "the phonons' Boltzmann equation with three-phonon, four-phonon and isotope scattering but none by spins, and wave-like tunnelling between branches, on forces from r²SCAN+U", "program": "The DFT code, phono3py 4.13 and FourPhonon 1.3, with our own scripts for the force constants", "known_error": "In our test of r²SCAN near 300 K on 44 crystals that are bonded in three dimensions, it lay typically 13% above single crystals' measured values and 50% above polycrystals', and one in ten was off by a factor of 2. None of those was a metal or a magnet, or held hydrogen."}, "notes": ["The crystal is taken as perfectly ordered, and any mixing of its elements on one kind of site, as in a solid solution, would usually lower the conductivity, and greatly if their masses differ widely.", "The conductivity is a mean over directions, for the perfect lattice as it is at 0 K, whether or not that survives to this temperature.", "The force constants were fitted to the forces in 40 randomly displaced supercells, with Born charges found by perturbation theory with PBEsol+U, on the crystal as relaxed in that, with a U of 2.8 eV on Cr.", "The strongest bonds set the cubic forces' share, which says little of a loosely held atom.", "The carriers' medians are weighted by the heat that each mode carries, and that of the free path needn't be the product of the other two. These medians follow whichever modes still carry the heat, so more scattering can raise them.", "Branches are counted from the lowest at each wavevector.", "The phonons' mesh has 405 wavevectors, and a listed mode's share of the heat is that of all its equivalent wavevectors together. The modes nearest Γ also stand for the longer waves that the mesh misses, so their shares, and those of the lowest frequencies, depend on the mesh.", "Tunnelling between branches is in the conductivity, and is left out of the shares of the heat and of the medians.", "The heat capacity and the diffusivity too are the vibrations' alone.", "Wavevectors q are in the reciprocal axes of the conventional cell.", "The values leave out spin–orbit coupling.", "The remaining notes are on the crystal's structure and ground state.", "In our tests on oxides, the gap in r²SCAN with a U missed measured ones by 0.5 eV on average, and was about as often too wide as too narrow.", "r²SCAN+U can choose the wrong magnetic order, or give one to a crystal that really has none."], "values": {"conductivity_W_per_m_K": 5.3, "conductivity_by_axis_W_per_m_K": {"a": 5.2, "b": 5.2, "c": 5.6}, "isotopically_pure_conductivity_W_per_m_K": 5.4, "conductivity_in_100_nm_grains_W_per_m_K": 3.8, "conductivity_by_axis_within_one_100_nm_grain_W_per_m_K": {"a": 3.9, "b": 3.9, "c": 3.7}, "frequency_below_which_heat_is_carried_in_100_nm_grains_cm-1": {"50%": 89, "90%": 267}, "percent_of_heat_by_the_lowest_three_branches_in_100_nm_grains": 44, "lattice_thermal_diffusivity_mm2_per_s": 1.6, "isochoric_heat_capacity_MJ_per_m3_K": 3.33, "heat_carriers": {"median_free_path_nm": 26, "median_speed_km_per_s": 3.2, "median_lifetime_ps": 6.3, "percent_of_heat_capacity_that_carries_half_the_heat": 0.48}, "frequency_below_which_heat_is_carried_cm-1": {"50%": 71, "90%": 207}, "percent_of_heat_by_frequency_cm-1": {"0 to 50": 32, "50 to 100": 38, "100 to 150": 14, "150 to 200": 5, "200 to 250": 3, "250 to 300": 2, "300 to 350": 1, "over 350": 4}, "percent_of_heat_by_branch": {"1": 25, "2": 15, "3": 17, "4": 4, "5": 16, "6": 3, "7 to 54": 20}, "modes_that_carry_the_most_heat": [{"branch": 1, "at": "q = (1/9, 0, 0)", "equivalent_wavevectors": 4, "frequency_cm-1": 28, "speed_km_per_s": 3.4, "lifetime_ps": 68, "percent_of_heat": 6.6}, {"branch": 3, "at": "q = (0, 0, 1/5)", "equivalent_wavevectors": 2, "frequency_cm-1": 54, "speed_km_per_s": 7.3, "lifetime_ps": 30, "percent_of_heat": 5.9}, {"branch": 5, "at": "q = (1/9, 0, 1/5)", "equivalent_wavevectors": 8, "frequency_cm-1": 71, "speed_km_per_s": 6.3, "lifetime_ps": 11, "percent_of_heat": 5.9}, {"branch": 3, "at": "q = (1/9, 0, 0)", "equivalent_wavevectors": 4, "frequency_cm-1": 46, "speed_km_per_s": 5.7, "lifetime_ps": 16, "percent_of_heat": 4.3}, {"branch": 1, "at": "q = (1/9, 0, 1/5)", "equivalent_wavevectors": 8, "frequency_cm-1": 37, "speed_km_per_s": 3.2, "lifetime_ps": 28, "percent_of_heat": 3.9}, {"branch": 1, "at": "q = (1/9, 1/9, 1/5)", "equivalent_wavevectors": 8, "frequency_cm-1": 36, "speed_km_per_s": 2.6, "lifetime_ps": 32, "percent_of_heat": 2.5}, {"branch": 2, "at": "q = (0, 0, 1/5)", "equivalent_wavevectors": 2, "frequency_cm-1": 26, "speed_km_per_s": 3.3, "lifetime_ps": 64, "percent_of_heat": 2.5}, {"branch": 1, "at": "q = (0, 0, 1/5)", "equivalent_wavevectors": 2, "frequency_cm-1": 26, "speed_km_per_s": 3.3, "lifetime_ps": 64, "percent_of_heat": 2.5}], "heat_capacity_weighted_anharmonic_linewidth_percent_of_frequency": 3.8, "cubic_forces_at_classical_thermal_displacements_percent_of_harmonic": 19, "four_phonon_percent_of_heat_carrying_phonons_scattering": 12, "tunnelling_percent_of_conductivity": 13}, "structure": {"cell": {"a": 4.713, "c": 9.266}, "sites": [["Cr", "2a", 0, 0, 0], ["Hf", "2a", 0, 0, 0.3308], ["Ta", "2a", 0, 0, 0.6659], ["O", "4c", 0.189, 0.189, 0.8325], ["O", "4c", 0.1984, 0.1984, 0.5078], ["O", "4c", 0.2003, 0.2003, 0.162]], "relaxed_in": "r²SCAN+U (U = 1 eV on Cr)", "starting_structure": "a calculated one from the Alexandria database"}, "ground_state": {"method": "r²SCAN+U", "program": "dft", "energy_above_hull_meV_per_atom": 23, "magnetic_order": "antiferromagnetic"}, "notes_on_the_results": {"notes": ["The forces are those of the antiferromagnetic state that was calculated, at 0 K. Its spins then have less symmetry than the crystal, so the fit averages the force constants over their domains, and misses the harmonic forces by 1.1%. Heat that the spins carry is left out, and so is their scattering of phonons. That scattering would lower the lattice's part, above all where the spins are disordered. In our test at 300 K, MnF₂, MnO and MnTe, and NiO and Fe₂O₃ with a U, came out at 0.7 to 1.4 times their measured conductivities, but Cr₂O₃ at 3.4 times.", "The conductivity would be 12% higher without four-phonon scattering, and unchanged in the relaxation-time approximation.", "Our own correction for the longest sound waves, which phono3py's mesh samples poorly, gives 15% of the conductivity.", "The grains' walls are taken to scatter every phonon. The conductivity in grains includes 0.68 W/(m K) of tunnelling, which was calculated again with the walls' scattering added to the modes' widths. The values by axis within one grain include tunnelling.", "Tunnelling isn't calculated again for the mean values without four-phonon scattering and with one isotope of each element, but is held at 0.68 W/(m K).", "By the fitted force constants, the lowest optical mode at Γ is 61 cm⁻¹, moving the atoms mostly perpendicular to c, with 55% of its kinetic energy on Hf and 43% on Ta; and the lowest mode of the waves that double the cell, at Z, is 49 cm⁻¹, moving the atoms mostly perpendicular to c, with 53% of its kinetic energy on Hf and 36% on Ta. A mode can be low because its atoms are heavy, so these shares needn't show which atom is held most loosely.", "A separate calculation of its harmonic spectrum, by frozen waves, found no imaginary mode at its own wavevectors."]}, "run_times": {"this_property": ["Drawing of randomly displaced supercells: 3 s on 4 vCPUs (Intel Xeon).", "r²SCAN+U single point, 44 runs (spin-polarised): from 26 s (108 atoms, 3 k-points) to 2.2 min (180 atoms, 4 k-points) on 16 vCPUs (AMD EPYC), summing to 41 min.", "PBEsol+U single point (36 atoms, 24 k-points, spin-polarised): 34 s on 4 vCPUs (AMD EPYC).", "PBEsol+U single point (36 atoms, 90 k-points, spin-polarised): 43 s on 16 vCPUs (AMD EPYC).", "PBEsol+U relaxation (36 atoms, 24 k-points, spin-polarised, 6 steps): 27 s on 16 vCPUs (AMD EPYC).", "PBEsol+U single point with band energies, 3 runs (36 atoms, 90 k-points, spin-polarised): from 53 s (bands at 39 k-points) to 96 s (bands at 67 k-points) on 16 vCPUs (AMD EPYC), summing to 3.5 min.", "PBEsol+U DFPT permittivity and Born charges with their ground state (36 atoms, 32 k-points, further k-points of its own for the field's response, spin-polarised): 71 s on 16 vCPUs (AMD EPYC).", "phono3py and FourPhonon, phonon Boltzmann transport with three-phonon scattering and randomly sampled four-phonon processes, after a fit of force constants to given forces (18 atoms, 405 three-phonon q-points): 3.8 min on 16 vCPUs (AMD EPYC).", "Together these used 14 vCPU-hours."]}}